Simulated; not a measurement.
{"formula": "AgCu3F9", "space_group": "P2_1", "property": "Bader charges", "method": {"name": "r²SCAN+U (U = 3 eV on Cu), with Bader's analysis of the density", "program": "our DFT code", "known_error": "In our tests on over 100 crystals, our DFT code's and VASP's mean charges of an element differed by 0.01 e in the median, and by about 0.3 e at most, in perchlorates, where our DFT code's match a calculation with all the electrons."}, "notes": ["Sites are numbered by element in the order of the structure's list, and are given only where an element's atoms differ by 0.05 e or more.", "A Bader charge is not an oxidation state: in a salt it's usually smaller, and in an alloy it also counts how the atoms share the space.", "Our own script averages the atoms' charges, and gives any maximum of the density on a bond between two like atoms of a non-metal or metalloid to those atoms.", "The remaining notes are on the crystal's structure and ground state.", "r²SCAN+U can choose the wrong magnetic order, or give one to a crystal that really has none.", "Where Cu is beyond divalent, the gap and the moments can be false: r²SCAN with a U gave both to LaCuO₃, whose films are paramagnetic metals (Wang et al., arXiv:2504.07369, 2025)."], "caution": "The crystal's structure or ground state is in some doubt; see the notes after the results.", "structure": {"cell": {"a": 5.317, "b": 7.315, "c": 8.084, "beta": 97.38}, "sites": [["Ag", "2a", 0.0487, 0, 0.4171], ["Cu", "2a", 0.0015, 0.7204, 0.0042], ["Cu", "2a", 0.4637, 0.2166, 0.6922], ["Cu", "2a", 0.4656, 0.722, 0.6949], ["F", "2a", 0.1014, 0.9698, 0.979], ["F", "2a", 0.1221, 0.2801, 0.7949], ["F", "2a", 0.1326, 0.66, 0.8017], ["F", "2a", 0.2516, 0.6511, 0.4956], ["F", "2a", 0.276, 0.2805, 0.4838], ["F", "2a", 0.3192, 0.2772, 0.1146], ["F", "2a", 0.3193, 0.9738, 0.6548], ["F", "2a", 0.3229, 0.658, 0.115], ["F", "2a", 0.3838, 0.9598, 0.3038]], "relaxed_in": "r²SCAN+U (U = 3 eV on Cu)", "starting_structure": "a calculated one from the Alexandria database"}, "values": {"mean_charges_e": {"Ag": 1.29, "Cu": 1.58, "F": -0.67}, "charges_of_unlike_sites_e": {"Cu1": 1.78, "Cu2": 1.48, "Cu3": 1.48, "F1": -0.63, "F2": -0.67, "F3": -0.66, "F4": -0.67, "F5": -0.73, "F6": -0.66, "F7": -0.69, "F8": -0.65, "F9": -0.67}, "mean_basin_volumes_Å3": {"Ag": 14.3, "Cu": 8.3, "F": 12.8}}, "ground_state": {"method": "r²SCAN+U", "program": "our DFT code", "energy_above_hull_meV_per_atom": 49, "magnetic_order": "antiferromagnetic"}, "notes_on_the_results": {"notes": ["The remaining notes are on the crystal's structure and ground state.", "The crystal's relaxation began in space group P2_1/m with 26 atoms in the primitive cell, and didn't keep that symmetry.", "The crystal has moments on Ag, which has no U, and in our tests on such compounds the gap in r²SCAN+U was typically a third of HSE06's."]}, "run_times": {"this_property": ["Our DFT code, r²SCAN+U single point with Bader charges (52 atoms, 64 k-points, spin-polarised): 3.5 min on 16 vCPUs (AMD EPYC)."]}}